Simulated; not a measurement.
{"material": "YNi on AlGaN₂(0001)", "family": "contacts to nitride semiconductors", "design": {"semiconductor": "AlGaN2", "face": "(0001)", "contact": "YNi"}, "name": "YNi on AlGaN₂(0001)", "semiconductor": "AlGaN2", "semiconductor_face": "(0001)", "contact": "YNi", "contact_structure": "relaxed from COD 2106095", "contact_space_group": "Pnma", "spin": "none, so any magnetic order is left out", "terminating_element": null, "segregated_element": null, "method": "Periodic cells of alternating semiconductor and contact, each with two interfaces and its own orientation of the contact, which takes the strain. The learned potential PET-MAD chose each cell's endings and arrangement. Our DFT code then relaxed all but the semiconductor's middle in r²SCAN (PAW, 480 eV). A barrier joins r²SCAN's Fermi level to the bulk's HSE06 band edges through the electrostatic potential in that middle, with spin–orbit coupling in the valence edge. It is the named face's, and the interface energy is the mean of that face's and the opposite one's. The interface energy is against the bulk semiconductor and the strained contact, whose strain energy is the learned potential's, at the chemical potentials given, which are in the middle of any range that is left free, and against the pure element for any added atoms. That with no reservoir has each cell at the potentials that favour it least, of those that the two crystals allow with the difference between the two mixed elements held as given. A relaxation has settled once its forces are under 0.12 eV/Å and the next step promises under 0.03 eV, or once they are under 0.35 eV/Å and two steps have gained under 0.03 eV.", "check_against_measurements": {"summary": "This method failed its comparison with measurements on such contacts. Against published electron barriers of 13 contacts on GaN and AlN, it was 1.16 eV off (root mean square), though studies of n-type and p-type layers differ by more than that among themselves. Within one study, the difference between two contacts was 1.00 eV off, which is worse than the 0.42 eV of predicting none. AlGaN₂, BN, most compounds and interface energies are unchecked. That comparison came before the search was made to favour stoichiometric faces, and a rerun of most of its cases was still worse than predicting none. The calculated gaps of GaN and AlN are 3.15 and 5.61 eV, against a measured 3.43 (Liu et al., MRS Proceedings) and 6.02 (Physical Review B 82, 075208, 2010). So these values are this method's, and aren't known to be a real contact's.", "properties": {}}, "notes": ["across this face the ordered alloy is a stack of pure planes, and each face is tried with only three of its four endings, so which parent compound's layer the contact meets, and a surplus of up to a plane, needn't be a preference", "on this polar face the barrier is rough, as the potential's slope in the semiconductor's middle is followed in a straight line to the face", "every interface is clean and at 0 K; the search lets the outer 3 to 4 Å of each crystal mix, which for a reactive metal can take up most or all of the contact, as that may be only 11 Å thick", "the search is short and can miss the lowest arrangement, and the barriers have no image lowering or band bending", "the k-mesh is shifted to leave out the zone's centre, so states at a band's very edge aren't sampled; a negative barrier means that the Fermi level lies in the band, and its size is rough", "VASP supplied the band edges' small steps from the k-mesh to the true extrema, and the spin–orbit shift", "the two mixed elements' chemical potentials differ as the energies of formation of AlN and GaN do, or as nearly as the contact allows", "in choosing the cells, any more or less N than a stoichiometric face has was priced at whichever end of the semiconductor's range of chemical potentials favours it least", "AlGaN₂ is an ordered crystal, which stands for the alloy with equal parts", "the search could add or remove outer atoms, so the element that meets the contact needn't be the one that usually ends this face"], "caution": "Some of these results are doubtful; see the notes after them.", "electron_barrier_eV": 1.0, "hole_barrier_eV": 3.19, "hse06_band_gap_eV": 4.18, "interface_energy_J_per_m2": 0.42, "interface_energy_with_no_reservoir_J_per_m2": 0.82, "values_are": "means over the cells", "cells_without_a_result": 0, "barrier_standard_error_eV": 0.3, "barrier_standard_error_is": "from these cells' scatter", "chemical_potentials_against_the_elements_eV": {"Al": -2.6, "Ga": -0.65, "N": -0.65, "Y": -0.39, "Ni": -0.39}, "cells": [{"contact_face": "(100)", "contact_strains_percent": [3.0, -0.7], "area_angstrom2": 68.5, "formula": "Al32Ga31N68Ni24Y30", "electron_barrier_eV": 0.7, "hole_barrier_eV": 3.48, "interface_energy_J_per_m2": 0.23, "rough_electron_barrier_at_the_opposite_face_eV": 1.45, "depth_of_the_deepest_atom_whose_bonding_differs_from_the_bulks_angstrom": 5.1, "k_mesh": [6, 2, 1], "largest_force_eV_per_angstrom": 0.112, "relaxation_settled": true, "thickest_mixed_layer_angstrom": 0.2, "contact_atoms": 54, "contact_atoms_over_3.6_angstrom_from_the_semiconductors": 38, "structure_from_the_learned_potential": {"lattice_angstrom": [[0.0, 5.448, 0.0], [-12.582, 0.0, 0.0], [2.217, 0.51, 37.329]], "species": ["Ni", "Ni", "Ni", "Ni", "Ni", "Ni", "Y", "Y", "Y", "Y", "Y", "Y", "N", "N", "N", "N", "N", "N", "N", "N", "Ga", "Ga", "Ga", "Ga", "Ga", "Ga", "Ga", "N", "N", "N", "N", "N", "N", "N", "N", "Al", "Al", "Al", "Al", "Al", "Al", "Al", "Al", "N", "N", "N", "N", "N", "N", "N", "N", "Ga", "Ga", "Ga", "Ga", "Ga", "Ga", "Ga", "Ga", "N", "N", "N", "N", "N", "N", "N", "N", "Al", "Al", "Al", "Al", "Al", "Al", "Al", "Al", "N", "N", "N", "N", "N", "N", "N", "N", "Ga", "Ga", "Ga", "Ga", "Ga", "Ga", "Ga", "Ga", "N", "N", "N", "N", "N", "N", "N", "N", "Al", "Al", "Al", "Al", "Al", "Al", "Al", "Al", "N", "N", "N", "N", "N", "N", "N", "N", "Ga", "Ga", "Ga", "Ga", "Ga", "Ga", "Ga", "Ga", "Al", "Al", "N", "Al", "N", "N", "N", "Al", "N", "N", "Al", "Al", "N", "N", "Al", "Al", "N", "Y", "N", "N", "Y", "N", "Y", "Y", "Y", "Y", "Ni", "Ni", "Ni", "Ni", "Ni", "Ni", "Y", "Y", "Y", "Y", "Y", "Y", "Ni", "Ni", "Ni", "Ni", "Ni", "Ni", "Y", "Y", "Y", "Y", "Y", "Y", "Ni", "Ni", "Ni", "Ni", "Ni", "Ni", "Y", "Y", "Y", "Y", "Y", "Y"], "cartesian_positions_angstrom": [[-6.868, 3.044, -14.44], [-11.209, 2.967, -14.336], [-2.74, 2.895, -14.37], [-9.058, 1.485, -14.06], [-0.679, 1.621, -14.075], [-4.733, 1.64, -14.06], [-9.069, 3.962, -12.665], [-4.588, 4.212, -12.645], [-0.86, 4.032, -12.59], [-6.866, 1.48, -12.272], [-11.117, 1.171, -12.178], [-3.158, 1.764, -10.425], [-3.174, 5.015, -10.843], [-5.081, 2.838, -10.834], [-1.264, 2.83, -10.73], [-9.454, 5.439, -10.675], [0.029, 0.018, -10.625], [-7.908, 2.764, -10.593], [-6.291, 0.105, -10.498], [-10.926, 2.702, -10.557], [-7.853, 4.575, -9.864], [-11.009, 4.5, -9.866], [-1.56, 4.517, -9.848], [-4.787, 4.513, -9.824], [-9.381, 1.803, -9.822], [0.029, 1.831, -9.809], [-6.318, 1.919, -9.689], [-1.574, 4.543, -7.924], [-4.722, 4.534, -7.904], [-7.869, 4.544, -7.913], [-11.005, 4.533, -7.921], [-9.423, 1.806, -7.893], [0.005, 1.808, -7.895], [-3.155, 1.812, -7.994], [-6.291, 1.838, -7.816], [-3.144, 0.032, -7.339], [-1.605, 2.706, -7.343], [0.004, 5.437, -7.313], [-4.668, 2.715, -7.296], [-6.296, 5.44, -7.292], [-11.007, 2.721, -7.308], [-9.44, 5.442, -7.305], [-7.878, 2.742, -7.27], [-9.44, -0.001, -5.432], [-11.01, 2.724, -5.436], [-6.292, 5.447, -5.425], [-7.871, 2.731, -5.411], [-3.145, 5.451, -5.451], [-4.709, 2.727, -5.423], [-0.002, -0.003, -5.439], [-1.576, 2.723, -5.454], [-11.013, 4.539, -4.751], [-12.588, 1.817, -4.76], [-7.867, 4.547, -4.742], [-9.443, 1.815, -4.747], [-4.711, 4.543, -4.752], [-6.286, 1.821, -4.751], [-1.577, 4.536, -4.762], [-3.139, 1.814, -4.754], [-11.009, 4.54, -2.798], [-12.582, 1.816, -2.798], [-7.864, 4.54, -2.798], [-9.436, 1.816, -2.798], [-4.718, 4.54, -2.798], [-6.291, 1.816, -2.798], [-1.573, 4.54, -2.798], [-3.145, 1.816, -2.798], [-9.436, 0.0, -2.226], [-11.009, 2.724, -2.226], [-6.291, 5.448, -2.226], [-7.864, 2.724, -2.226], [-3.145, 5.448, -2.226], [-4.718, 2.724, -2.226], [0.0, 0.0, -2.226], [-1.573, 2.724, -2.226], [-9.436, 0.0, -0.334], [-11.009, 2.724, -0.334], [-6.291, 5.448, -0.334], [-7.864, 2.724, -0.334], [-3.145, 5.448, -0.334], [-4.718, 2.724, -0.334], [0.0, 0.0, -0.334], [-1.573, 2.724, -0.334], [-11.009, 4.54, 0.334], [-12.582, 1.816, 0.334], [-7.864, 4.54, 0.334], [-9.436, 1.816, 0.334], [-4.718, 4.54, 0.334], [-6.291, 1.816, 0.334], [-1.573, 4.54, 0.334], [-3.145, 1.816, 0.334], [-11.009, 4.54, 2.3], [-12.582, 1.816, 2.3], [-7.864, 4.54, 2.3], [-9.436, 1.816, 2.3], [-4.718, 4.54, 2.3], [-6.291, 1.816, 2.3], [-1.573, 4.54, 2.3], [-3.145, 1.816, 2.3], [-9.436, 0.0, 2.872], [-11.009, 2.724, 2.872], [-6.291, 5.448, 2.872], [-7.864, 2.724, 2.872], [-3.145, 5.448, 2.872], [-4.718, 2.724, 2.872], [0.0, 0.0, 2.872], [-1.573, 2.724, 2.872], [-9.454, 0.005, 4.842], [-11.01, 2.73, 4.849], [-6.328, 5.445, 4.764], [-7.898, 2.726, 4.776], [-3.115, 5.446, 4.764], [-4.719, 2.718, 4.711], [0.012, 0.006, 4.842], [-1.541, 2.726, 4.775], [-11.012, 4.54, 5.55], [-12.581, 1.822, 5.522], [-7.893, 4.518, 5.431], [-9.439, 1.822, 5.521], [-4.722, 4.525, 5.352], [-6.307, 1.842, 5.31], [-1.548, 4.519, 5.431], [-3.131, 1.842, 5.311], [-3.426, 5.394, 7.439], [-1.786, 2.632, 8.094], [-3.265, 1.811, 7.269], [-6.011, -0.056, 7.442], [-1.75, 4.505, 7.47], [-0.094, 1.828, 7.542], [-6.174, 1.809, 7.268], [-11.01, 2.659, 8.181], [-4.714, 4.671, 8.727], [-7.687, 4.506, 7.472], [-4.72, 2.962, 7.625], [-0.146, -0.008, 8.1], [-11.011, 4.562, 7.63], [-9.345, 1.828, 7.543], [-7.654, 2.631, 8.092], [-9.294, -0.009, 8.101], [-2.489, 2.535, 9.907], [-2.609, 4.75, 10.249], [-0.45, -0.042, 9.943], [-6.946, 2.534, 9.905], [-6.837, 4.751, 10.252], [-8.992, 5.408, 9.945], [-11.012, 4.69, 10.568], [-8.823, 1.916, 11.075], [-0.617, 1.913, 11.075], [-4.728, 2.16, 11.004], [-0.584, 4.825, 12.48], [-4.72, 4.928, 12.319], [-8.85, 4.833, 12.473], [-2.701, 0.638, 12.852], [-11.008, 0.686, 12.987], [-6.734, 0.645, 12.85], [-2.637, 3.443, 13.828], [-6.808, 3.447, 13.83], [-11.007, 3.439, 13.876], [-0.553, 0.718, 14.841], [-4.723, 0.76, 14.829], [-8.878, 0.715, 14.845], [-0.541, 3.387, 15.912], [-4.723, 3.412, 15.88], [-8.884, 3.38, 15.928], [-2.641, 2.068, 16.343], [-6.8, 2.072, 16.351], [-10.998, 2.043, 16.342], [-2.639, 4.721, 17.389], [-6.8, 4.724, 17.416], [-10.998, 4.71, 17.387], [-0.519, 2.0, 18.333], [-4.727, 1.998, 18.373], [-8.896, 1.998, 18.37], [-0.513, 4.791, 19.378], [-4.712, 4.778, 19.421], [-8.912, 4.777, 19.415], [-2.596, 0.696, 19.85], [-6.817, 0.709, 19.916], [-11.017, 0.684, 19.856], [-2.583, 3.482, 20.89], [-6.819, 3.502, 20.97], [-11.025, 3.462, 20.903], [-0.505, 0.68, 21.877], [-4.669, 0.739, 21.872], [-8.962, 0.696, 21.877]]}, "structure_relaxed_in_r2scan": {"lattice_angstrom": [[0.0, 5.448, 0.0], [-12.582, 0.0, 0.0], [2.209, 0.474, 37.389]], "species": ["Ni", "Ni", "Ni", "Ni", "Ni", "Ni", "Y", "Y", "Y", "Y", "Y", "Y", "N", "N", "N", "N", "N", "N", "N", "N", "Ga", "Ga", "Ga", "Ga", "Ga", "Ga", "Ga", "N", "N", "N", "N", "N", "N", "N", "N", "Al", "Al", "Al", "Al", "Al", "Al", "Al", "Al", "N", "N", "N", "N", "N", "N", "N", "N", "Ga", "Ga", "Ga", "Ga", "Ga", "Ga", "Ga", "Ga", "N", "N", "N", "N", "N", "N", "N", "N", "Al", "Al", "Al", "Al", "Al", "Al", "Al", "Al", "N", "N", "N", "N", "N", "N", "N", "N", "Ga", "Ga", "Ga", "Ga", "Ga", "Ga", "Ga", "Ga", "N", "N", "N", "N", "N", "N", "N", "N", "Al", "Al", "Al", "Al", "Al", "Al", "Al", "Al", "N", "N", "N", "N", "N", "N", "N", "N", "Ga", "Ga", "Ga", "Ga", "Ga", "Ga", "Ga", "Ga", "Al", "Al", "N", "Al", "N", "N", "N", "Al", "N", "N", "Al", "Al", "N", "N", "Al", "Al", "N", "Y", "N", "N", "Y", "N", "Y", "Y", "Y", "Y", "Ni", "Ni", "Ni", "Ni", "Ni", "Ni", "Y", "Y", "Y", "Y", "Y", "Y", "Ni", "Ni", "Ni", "Ni", "Ni", "Ni", "Y", "Y", "Y", "Y", "Y", "Y", "Ni", "Ni", "Ni", "Ni", "Ni", "Ni", "Y", "Y", "Y", "Y", "Y", "Y"], "cartesian_positions_angstrom": [[-6.844, 3.024, -14.448], [-11.224, 2.948, -14.329], [-2.74, 2.872, -14.315], [-9.046, 1.462, -14.052], [-0.709, 1.609, -14.014], [-4.702, 1.63, -13.999], [-9.054, 4.006, -12.774], [-4.599, 4.229, -12.661], [-0.85, 4.047, -12.6], [-6.879, 1.499, -12.265], [-11.11, 1.184, -12.167], [-3.15, 1.784, -10.572], [-3.176, 5.019, -10.795], [-5.088, 2.851, -10.797], [-1.25, 2.845, -10.692], [-9.456, 5.438, -10.644], [0.034, 0.024, -10.592], [-7.904, 2.755, -10.542], [-6.3, 0.114, -10.471], [-10.925, 2.69, -10.494], [-7.855, 4.567, -9.882], [-11.004, 4.497, -9.875], [-1.559, 4.527, -9.84], [-4.788, 4.52, -9.823], [-9.378, 1.797, -9.818], [0.031, 1.828, -9.799], [-6.314, 1.914, -9.685], [-1.572, 4.544, -7.898], [-4.725, 4.535, -7.883], [-7.871, 4.544, -7.892], [-11.004, 4.533, -7.895], [-9.422, 1.804, -7.861], [0.002, 1.808, -7.865], [-3.154, 1.813, -7.989], [-6.288, 1.838, -7.798], [-3.146, 0.036, -7.358], [-1.61, 2.706, -7.358], [0.004, 5.437, -7.316], [-4.664, 2.716, -7.313], [-6.297, 5.44, -7.303], [-11.006, 2.719, -7.314], [-9.439, 5.441, -7.307], [-7.874, 2.742, -7.277], [-9.438, -0.004, -5.413], [-11.008, 2.723, -5.419], [-6.291, 5.446, -5.413], [-7.868, 2.73, -5.396], [-3.145, 5.452, -5.442], [-4.707, 2.726, -5.415], [-0.0, -0.005, -5.421], [-1.576, 2.722, -5.442], [-11.013, 4.537, -4.758], [-12.589, 1.816, -4.771], [-7.864, 4.545, -4.75], [-9.441, 1.813, -4.756], [-4.709, 4.542, -4.766], [-6.283, 1.82, -4.763], [-1.579, 4.536, -4.774], [-3.138, 1.813, -4.765], [-11.009, 4.54, -2.798], [-12.582, 1.816, -2.798], [-7.864, 4.54, -2.798], [-9.436, 1.816, -2.798], [-4.718, 4.54, -2.798], [-6.291, 1.816, -2.798], [-1.573, 4.54, -2.798], [-3.145, 1.816, -2.798], [-9.436, 0.0, -2.226], [-11.009, 2.724, -2.226], [-6.291, 5.448, -2.226], [-7.864, 2.724, -2.226], [-3.145, 5.448, -2.226], [-4.718, 2.724, -2.226], [0.0, 0.0, -2.226], [-1.573, 2.724, -2.226], [-9.436, 0.0, -0.334], [-11.009, 2.724, -0.334], [-6.291, 5.448, -0.334], [-7.864, 2.724, -0.334], [-3.145, 5.448, -0.334], [-4.718, 2.724, -0.334], [0.0, 0.0, -0.334], [-1.573, 2.724, -0.334], [-11.009, 4.54, 0.334], [-12.582, 1.816, 0.334], [-7.864, 4.54, 0.334], [-9.436, 1.816, 0.334], [-4.718, 4.54, 0.334], [-6.291, 1.816, 0.334], [-1.573, 4.54, 0.334], [-3.145, 1.816, 0.334], [-11.009, 4.54, 2.3], [-12.582, 1.816, 2.3], [-7.864, 4.54, 2.3], [-9.436, 1.816, 2.3], [-4.718, 4.54, 2.3], [-6.291, 1.816, 2.3], [-1.573, 4.54, 2.3], [-3.145, 1.816, 2.3], [-9.436, 0.0, 2.872], [-11.009, 2.724, 2.872], [-6.291, 5.448, 2.872], [-7.864, 2.724, 2.872], [-3.145, 5.448, 2.872], [-4.718, 2.724, 2.872], [0.0, 0.0, 2.872], [-1.573, 2.724, 2.872], [-9.45, -0.008, 4.817], [-11.008, 2.719, 4.825], [-6.334, 5.464, 4.735], [-7.88, 2.718, 4.768], [-3.101, 5.462, 4.734], [-4.718, 2.747, 4.714], [0.015, -0.008, 4.816], [-1.555, 2.718, 4.766], [-11.009, 4.527, 5.55], [-12.585, 1.811, 5.518], [-7.882, 4.515, 5.434], [-9.432, 1.811, 5.518], [-4.718, 4.563, 5.381], [-6.281, 1.847, 5.36], [-1.553, 4.514, 5.432], [-3.153, 1.846, 5.356], [-3.411, 5.34, 7.483], [-1.768, 2.597, 8.104], [-3.262, 1.758, 7.299], [-6.024, -0.108, 7.486], [-1.741, 4.468, 7.443], [-0.09, 1.796, 7.508], [-6.17, 1.76, 7.306], [-11.009, 2.64, 8.174], [-4.717, 4.564, 8.69], [-7.696, 4.469, 7.447], [-4.711, 2.73, 8.026], [-0.138, -0.039, 8.104], [-11.01, 4.527, 7.581], [-9.346, 1.797, 7.508], [-7.667, 2.598, 8.107], [-9.304, -0.038, 8.105], [-2.526, 2.49, 9.884], [-2.588, 4.687, 10.357], [-0.431, -0.067, 9.927], [-6.925, 2.491, 9.892], [-6.865, 4.69, 10.357], [-9.019, 5.381, 9.929], [-11.016, 4.637, 10.645], [-8.781, 1.841, 11.15], [-0.673, 1.838, 11.152], [-4.732, 2.089, 11.278], [-0.599, 4.757, 12.576], [-4.725, 4.809, 12.419], [-8.847, 4.761, 12.573], [-2.699, 0.565, 12.932], [-11.012, 0.589, 13.052], [-6.752, 0.568, 12.931], [-2.629, 3.369, 13.947], [-6.824, 3.371, 13.948], [-11.01, 3.347, 13.941], [-0.551, 0.632, 14.931], [-4.73, 0.69, 14.938], [-8.889, 0.63, 14.936], [-0.536, 3.29, 15.989], [-4.73, 3.335, 15.966], [-8.902, 3.281, 16.008], [-2.633, 2.008, 16.446], [-6.818, 2.016, 16.456], [-11.005, 1.979, 16.432], [-2.647, 4.662, 17.478], [-6.81, 4.67, 17.513], [-10.999, 4.65, 17.466], [-0.524, 1.942, 18.428], [-4.73, 1.945, 18.475], [-8.906, 1.937, 18.474], [-0.518, 4.748, 19.451], [-4.712, 4.74, 19.509], [-8.925, 4.734, 19.5], [-2.592, 0.623, 19.949], [-6.826, 0.647, 20.029], [-11.033, 0.606, 19.951], [-2.568, 3.409, 20.978], [-6.833, 3.439, 21.045], [-11.045, 3.388, 20.99], [-0.512, 0.623, 21.973], [-4.65, 0.679, 21.973], [-9.005, 0.641, 21.987]]}}, {"contact_face": "(001)", "contact_strains_percent": [2.2, 0.2], "area_angstrom2": 60.0, "formula": "Al28Ga33N62Ni21Y22", "electron_barrier_eV": 1.3, "hole_barrier_eV": 2.89, "interface_energy_J_per_m2": 0.61, "rough_electron_barrier_at_the_opposite_face_eV": 1.17, "k_mesh": [4, 4, 1], "largest_force_eV_per_angstrom": 0.042, "relaxation_settled": true, "thickest_mixed_layer_angstrom": 1.7, "contact_atoms": 43, "contact_atoms_over_3.6_angstrom_from_the_semiconductors": 24, "structure_from_the_learned_potential": {"lattice_angstrom": [[-1.573, 8.172, 0.0], [-6.291, -5.448, 0.0], [-1.039, -4.225, 37.072]], "species": ["Y", "Y", "Ni", "Ni", "Ni", "Ni", "N", "Y", "Y", "Y", "Ni", "Y", "N", "N", "N", "N", "N", "N", "N", "Ga", "Ga", "Ga", "Ga", "Ga", "Ga", "Ga", "N", "N", "N", "N", "N", "N", "N", "Al", "Al", "Al", "Al", "Al", "Al", "Al", "N", "N", "N", "N", "N", "N", "N", "Ga", "Ga", "Ga", "Ga", "Ga", "Ga", "Ga", "N", "N", "N", "N", "N", "N", "N", "Al", "Al", "Al", "Al", "Al", "Al", "Al", "N", "N", "N", "N", "N", "N", "N", "Ga", "Ga", "Ga", "Ga", "Ga", "Ga", "Ga", "N", "N", "N", "N", "N", "N", "N", "Al", "Al", "Al", "Al", "Al", "Al", "Al", "N", "N", "N", "N", "N", "N", "N", "Ga", "Ga", "Ga", "Ga", "Ga", "Ga", "Ga", "Al", "Al", "N", "N", "N", "N", "N", "N", "N", "Al", "Al", "Al", "Al", "Al", "N", "N", "Ga", "Ga", "N", "N", "Y", "N", "Ga", "Ga", "Ga", "Y", "Ni", "Ni", "Y", "Y", "Ni", "Ni", "Y", "Ni", "Y", "Ni", "Y", "Y", "Ni", "Ni", "Ni", "Ni", "Y", "Y", "Y", "Y", "Ni", "Ni", "Ni", "Ni", "Y", "Y", "Y", "Y", "Ni", "Ni"], "cartesian_positions_angstrom": [[-3.704, 1.8, -14.922], [-3.05, -2.647, -14.744], [-1.689, -0.184, -14.609], [-1.969, 3.926, -14.53], [-5.736, -2.877, -14.362], [-5.897, 3.061, -13.574], [-5.627, 1.08, -13.828], [-1.306, 6.368, -12.691], [-0.924, 1.395, -12.535], [-4.492, -0.392, -12.446], [-4.569, -3.148, -12.326], [-3.489, 3.7, -12.082], [-0.043, -0.009, -10.726], [-6.255, 0.022, -10.713], [-3.095, 5.405, -10.632], [-1.615, 2.688, -10.645], [-3.202, -0.009, -10.554], [-4.717, -2.667, -10.486], [-4.681, 2.769, -10.44], [-1.607, -0.93, -9.949], [-6.284, 1.86, -9.94], [-1.493, 4.521, -9.898], [-6.283, -3.638, -9.841], [-3.15, 1.762, -9.799], [-4.754, -0.886, -9.724], [-4.74, 4.6, -9.751], [-1.574, -0.918, -7.964], [-1.553, 4.533, -7.946], [-6.304, 1.815, -7.958], [-6.291, -3.638, -7.913], [-3.135, 1.806, -7.875], [-4.732, -0.902, -7.837], [-4.718, 4.559, -7.847], [-4.726, 2.715, -7.323], [-1.58, 8.156, -7.338], [-3.126, 5.455, -7.321], [-1.571, 2.726, -7.31], [-6.308, 0.022, -7.3], [-3.124, -0.008, -7.297], [-4.728, -2.728, -7.269], [-4.726, -2.725, -5.41], [-6.298, 0.009, -5.43], [-3.139, -0.006, -5.426], [-4.724, 2.72, -5.442], [-0.004, -0.001, -5.454], [-1.572, 2.729, -5.436], [-3.137, 5.45, -5.442], [-6.298, -3.638, -4.749], [-1.572, 4.542, -4.748], [-4.721, -0.902, -4.749], [-6.296, 1.823, -4.751], [-1.568, -0.911, -4.75], [-3.147, 1.817, -4.756], [-4.713, 4.538, -4.756], [-6.291, -3.632, -2.798], [-1.573, 4.54, -2.798], [-4.718, -0.908, -2.798], [-6.291, 1.816, -2.798], [-1.573, -0.908, -2.798], [-3.145, 1.816, -2.798], [-4.718, 4.54, -2.798], [-4.718, -2.724, -2.226], [-6.291, 0.0, -2.226], [-3.145, 0.0, -2.226], [-4.718, 2.724, -2.226], [0.0, 0.0, -2.226], [-1.573, 2.724, -2.226], [-3.145, 5.448, -2.226], [-4.718, -2.724, -0.334], [-6.291, 0.0, -0.334], [-3.145, 0.0, -0.334], [-4.718, 2.724, -0.334], [0.0, 0.0, -0.334], [-1.573, 2.724, -0.334], [-3.145, 5.448, -0.334], [-6.291, -3.632, 0.334], [-1.573, 4.54, 0.334], [-4.718, -0.908, 0.334], [-6.291, 1.816, 0.334], [-1.573, -0.908, 0.334], [-3.145, 1.816, 0.334], [-4.718, 4.54, 0.334], [-6.291, -3.632, 2.3], [-1.573, 4.54, 2.3], [-4.718, -0.908, 2.3], [-6.291, 1.816, 2.3], [-1.573, -0.908, 2.3], [-3.145, 1.816, 2.3], [-4.718, 4.54, 2.3], [-4.718, -2.724, 2.872], [-6.291, 0.0, 2.872], [-3.145, 0.0, 2.872], [-4.718, 2.724, 2.872], [0.0, 0.0, 2.872], [-1.573, 2.724, 2.872], [-3.145, 5.448, 2.872], [-4.719, -2.73, 4.787], [-6.302, 0.003, 4.766], [-3.143, 0.014, 4.771], [-4.718, 2.725, 4.774], [0.001, 0.0, 4.791], [-1.569, 2.723, 4.79], [-3.145, 5.435, 4.764], [-6.293, -3.632, 5.424], [-1.573, 4.542, 5.442], [-4.724, -0.894, 5.381], [-6.281, 1.812, 5.426], [-1.583, -0.926, 5.388], [-3.151, 1.83, 5.443], [-4.708, 4.534, 5.425], [-4.675, -2.675, 7.87], [-1.593, 8.112, 7.874], [-4.721, -0.88, 7.334], [-4.707, 4.548, 7.406], [-6.293, 1.807, 7.404], [-1.57, 4.536, 7.408], [-1.597, -0.945, 7.358], [-6.275, -3.641, 7.5], [-3.165, 1.846, 7.427], [-3.151, 0.012, 7.896], [-6.289, -0.006, 7.986], [-4.768, 2.756, 8.035], [-3.132, 5.422, 8.013], [-1.592, 2.747, 8.016], [-6.191, -0.133, 9.836], [-3.099, -0.045, 9.765], [-3.203, 1.847, 10.432], [-1.248, -0.755, 10.184], [-4.838, 2.848, 9.928], [-3.043, 5.475, 9.939], [-6.001, -3.787, 10.504], [-1.598, 2.719, 9.918], [-4.609, -1.249, 10.269], [-1.461, 4.508, 10.709], [-4.55, 4.598, 10.831], [-5.882, 1.388, 11.422], [-3.152, -0.034, 11.863], [-4.449, -2.47, 12.418], [-1.955, 2.219, 13.122], [-2.903, 6.24, 13.018], [-5.95, -4.874, 13.096], [-6.718, -0.986, 13.016], [-5.047, 3.725, 14.295], [-6.689, 1.314, 14.343], [-4.244, -0.298, 14.367], [-5.798, -2.796, 14.421], [-0.666, 0.298, 15.721], [-1.433, 4.461, 15.677], [-2.299, -2.121, 15.762], [-3.088, 2.026, 15.766], [-3.949, 3.941, 17.008], [-3.157, -0.121, 17.019], [-5.598, 1.538, 17.091], [-4.782, -2.591, 17.064], [-2.845, 6.294, 18.447], [-2.022, 2.198, 18.346], [-5.942, -4.912, 18.517], [-6.71, -0.794, 18.477], [-6.689, 1.292, 19.737], [-5.822, -2.732, 19.606], [-4.995, 3.685, 19.773], [-4.138, -0.277, 19.692], [-0.716, 0.689, 21.336], [-1.642, 4.256, 21.124], [-2.213, -2.107, 21.133], [-3.218, 1.877, 21.246]]}, "structure_relaxed_in_r2scan": {"lattice_angstrom": [[-1.573, 8.172, 0.0], [-6.291, -5.448, 0.0], [-0.933, -4.284, 37.089]], "species": ["Y", "Y", "Ni", "Ni", "Ni", "Ni", "N", "Y", "Y", "Y", "Ni", "Y", "N", "N", "N", "N", "N", "N", "N", "Ga", "Ga", "Ga", "Ga", "Ga", "Ga", "Ga", "N", "N", "N", "N", "N", "N", "N", "Al", "Al", "Al", "Al", "Al", "Al", "Al", "N", "N", "N", "N", "N", "N", "N", "Ga", "Ga", "Ga", "Ga", "Ga", "Ga", "Ga", "N", "N", "N", "N", "N", "N", "N", "Al", "Al", "Al", "Al", "Al", "Al", "Al", "N", "N", "N", "N", "N", "N", "N", "Ga", "Ga", "Ga", "Ga", "Ga", "Ga", "Ga", "N", "N", "N", "N", "N", "N", "N", "Al", "Al", "Al", "Al", "Al", "Al", "Al", "N", "N", "N", "N", "N", "N", "N", "Ga", "Ga", "Ga", "Ga", "Ga", "Ga", "Ga", "Al", "Al", "N", "N", "N", "N", "N", "N", "N", "Al", "Al", "Al", "Al", "Al", "N", "N", "Ga", "Ga", "N", "N", "Y", "N", "Ga", "Ga", "Ga", "Y", "Ni", "Ni", "Y", "Y", "Ni", "Ni", "Y", "Ni", "Y", "Ni", "Y", "Y", "Ni", "Ni", "Ni", "Ni", "Y", "Y", "Y", "Y", "Ni", "Ni", "Ni", "Ni", "Y", "Y", "Y", "Y", "Ni", "Ni"], "cartesian_positions_angstrom": [[-3.729, 1.823, -14.91], [-3.074, -2.599, -14.77], [-1.702, -0.185, -14.596], [-1.975, 3.989, -14.53], [-5.75, -2.79, -14.331], [-5.922, 3.088, -13.604], [-5.608, 1.12, -13.784], [-1.302, 6.391, -12.709], [-0.93, 1.446, -12.568], [-4.471, -0.375, -12.478], [-4.538, -3.134, -12.314], [-3.527, 3.712, -12.116], [-0.043, -0.004, -10.683], [-6.254, 0.034, -10.669], [-3.094, 5.403, -10.601], [-1.609, 2.684, -10.598], [-3.205, -0.015, -10.522], [-4.718, -2.678, -10.462], [-4.678, 2.77, -10.412], [-1.603, -0.931, -9.962], [-6.288, 1.861, -9.943], [-1.496, 4.521, -9.91], [-6.284, -3.646, -9.848], [-3.146, 1.764, -9.804], [-4.757, -0.888, -9.738], [-4.735, 4.603, -9.759], [-1.575, -0.917, -7.939], [-1.554, 4.533, -7.924], [-6.302, 1.818, -7.932], [-6.29, -3.639, -7.898], [-3.134, 1.805, -7.852], [-4.733, -0.902, -7.828], [-4.714, 4.558, -7.835], [-4.724, 2.715, -7.331], [-1.581, 8.157, -7.342], [-3.124, 5.456, -7.328], [-1.57, 2.726, -7.317], [-6.306, 0.021, -7.308], [-3.126, -0.009, -7.306], [-4.727, -2.727, -7.283], [-4.723, -2.726, -5.404], [-6.295, 0.007, -5.419], [-3.139, -0.008, -5.415], [-4.722, 2.72, -5.429], [-0.003, -0.002, -5.439], [-1.569, 2.727, -5.424], [-3.135, 5.448, -5.429], [-6.296, -3.638, -4.757], [-1.57, 4.54, -4.755], [-4.72, -0.905, -4.758], [-6.294, 1.822, -4.759], [-1.568, -0.912, -4.757], [-3.146, 1.815, -4.765], [-4.712, 4.538, -4.765], [-6.291, -3.632, -2.798], [-1.573, 4.54, -2.798], [-4.718, -0.908, -2.798], [-6.291, 1.816, -2.798], [-1.573, -0.908, -2.798], [-3.145, 1.816, -2.798], [-4.718, 4.54, -2.798], [-4.718, -2.724, -2.226], [-6.291, 0.0, -2.226], [-3.145, 0.0, -2.226], [-4.718, 2.724, -2.226], [0.0, 0.0, -2.226], [-1.573, 2.724, -2.226], [-3.145, 5.448, -2.226], [-4.718, -2.724, -0.334], [-6.291, 0.0, -0.334], [-3.145, 0.0, -0.334], [-4.718, 2.724, -0.334], [0.0, 0.0, -0.334], [-1.573, 2.724, -0.334], [-3.145, 5.448, -0.334], [-6.291, -3.632, 0.334], [-1.573, 4.54, 0.334], [-4.718, -0.908, 0.334], [-6.291, 1.816, 0.334], [-1.573, -0.908, 0.334], [-3.145, 1.816, 0.334], [-4.718, 4.54, 0.334], [-6.291, -3.632, 2.3], [-1.573, 4.54, 2.3], [-4.718, -0.908, 2.3], [-6.291, 1.816, 2.3], [-1.573, -0.908, 2.3], [-3.145, 1.816, 2.3], [-4.718, 4.54, 2.3], [-4.718, -2.724, 2.872], [-6.291, 0.0, 2.872], [-3.145, 0.0, 2.872], [-4.718, 2.724, 2.872], [0.0, 0.0, 2.872], [-1.573, 2.724, 2.872], [-3.145, 5.448, 2.872], [-4.718, -2.732, 4.77], [-6.31, 0.008, 4.755], [-3.142, 0.018, 4.758], [-4.721, 2.726, 4.768], [0.002, 0.002, 4.774], [-1.566, 2.723, 4.78], [-3.144, 5.43, 4.753], [-6.291, -3.634, 5.44], [-1.576, 4.54, 5.457], [-4.728, -0.894, 5.379], [-6.285, 1.814, 5.442], [-1.579, -0.93, 5.394], [-3.151, 1.836, 5.454], [-4.709, 4.538, 5.443], [-4.681, -2.657, 7.904], [-1.615, 8.109, 7.906], [-4.727, -0.875, 7.304], [-4.711, 4.555, 7.407], [-6.302, 1.813, 7.41], [-1.573, 4.533, 7.412], [-1.597, -0.952, 7.336], [-6.274, -3.645, 7.472], [-3.164, 1.853, 7.424], [-3.153, 0.006, 7.88], [-6.284, -0.009, 8.001], [-4.772, 2.764, 8.061], [-3.136, 5.421, 8.053], [-1.576, 2.738, 8.042], [-6.156, -0.163, 9.834], [-3.102, -0.066, 9.721], [-3.171, 1.801, 10.417], [-1.29, -0.754, 10.241], [-4.845, 2.86, 9.947], [-3.015, 5.463, 9.964], [-5.903, -3.841, 10.553], [-1.539, 2.669, 9.937], [-4.56, -1.297, 10.265], [-1.416, 4.482, 10.716], [-4.395, 4.484, 11.05], [-5.803, 1.323, 11.424], [-3.1, -0.055, 11.876], [-4.523, -2.419, 12.412], [-1.94, 2.264, 13.071], [-2.835, 6.225, 13.014], [-5.881, -4.889, 13.118], [-6.687, -0.955, 13.035], [-5.056, 3.762, 14.286], [-6.694, 1.281, 14.288], [-4.18, -0.296, 14.338], [-5.821, -2.789, 14.393], [-0.681, 0.333, 15.712], [-1.455, 4.434, 15.689], [-2.318, -2.128, 15.788], [-3.127, 2.013, 15.753], [-3.984, 3.955, 17.013], [-3.153, -0.117, 17.018], [-5.616, 1.506, 17.064], [-4.802, -2.58, 17.063], [-2.83, 6.284, 18.452], [-2.044, 2.177, 18.368], [-5.941, -4.897, 18.495], [-6.724, -0.796, 18.461], [-6.644, 1.305, 19.712], [-5.833, -2.741, 19.607], [-4.987, 3.7, 19.763], [-4.134, -0.306, 19.686], [-0.635, 0.665, 21.344], [-1.582, 4.281, 21.136], [-2.127, -2.105, 21.167], [-3.136, 1.838, 21.279]]}}], "notes_on_the_results": {"notes": ["in 1 of its 2 cells the two crystals have mixed, so the interface isn't abrupt: the barrier there is that of the mixed layer found, and not of the contact's own crystal and face, and the interface energy includes the heat of that reaction, as far as this thin cell and short search let it go", "the search could add or remove atoms at the chemical potentials given, as if from a reservoir, and the interface energy includes what that gained; had the two crystals been their only source, with pure elements left over or the alloy's proportions shifted, the same cells would give 0.82 J/m², or less if those elements reacted in turn"]}, "run_times": ["structure search with the learned potential PET-MAD, 2 runs (166 to 185 atoms): 913 to 1,179 s each on 16 vCPUs (AMD EPYC).", "r²SCAN relaxation in our DFT code, 2 runs (166 to 185 atoms): 210 to 1,141 s each on 16 vCPUs (AMD EPYC, Intel Xeon).", "r²SCAN single point in our DFT code (185 atoms): 1,437 s on 16 vCPUs (AMD EPYC).", "r²SCAN single point in our DFT code (166 atoms): 249 s on 16 vCPUs (AMD EPYC)."]}